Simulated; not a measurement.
{"formula": "SrMnGe2O6", "space_group": "C2/c", "property": "infrared spectrum", "method": {"name": "r²SCAN+U (U = 1.7 eV on Mn), from the harmonic vibrations at Γ and the Born charges, with those charges from Berry phases, and with the electronic permittivity in HSE06", "program": "dft", "known_error": "In our tests of r²SCAN on 200 measured infrared and Raman lines of 41 crystals, half of the frequencies were within 1.6% and nine in ten within 7%, soft ones worst, but no intensity was compared with a measurement; none of those tests was on a magnet."}, "notes": ["In our tests HSE06's electronic permittivity was 5% below the measured one in MnO, and 7 to 25% below PBEsol+U's in four oxides.", "By symmetry, the optical modes are 14Ag + 16Bg, seen in Raman spectra alone; and 13Au + 14Bu, seen in infrared spectra alone.", "Only a few kinds of bond are examined in naming a mode's motion, so it may also stretch others.", "The lines are at their harmonic, transverse frequencies. Stability away from Γ wasn't calculated. Intensities are areas, averaged over directions and for a mole of the formula as it's written. A relative one has the largest as 100, and is null where symmetry forbids the line. Brackets give the direction of the field that is absorbed. Only the main shares of the kinetic energy are given.", "The remaining notes are on the crystal's structure and ground state.", "In our tests on oxides of divalent Mn or Ni, the gap in r²SCAN with a U was mostly too narrow, by up to 1.8 eV.", "r²SCAN+U can choose the wrong magnetic order, or give one to a crystal that really has none."], "caution": "Some of these results are doubtful; see the notes after them.", "structure": {"cell": {"a": 10.395, "b": 9.42, "c": 5.529, "beta": 104.74}, "sites": [["Sr", "4e", 0, 0.1914, 0.25], ["Mn", "4e", 0, 0.5936, 0.25], ["Ge", "8f", 0.2178, 0.0953, 0.7812], ["O", "8f", 0.1108, 0.413, 0.1392], ["O", "8f", 0.142, 0.2544, 0.6823], ["O", "8f", 0.1465, 0.0219, 0.0181]], "relaxed_in": "r²SCAN+U (U = 1.7 eV on Mn)", "starting_structure": "a calculated one from the Materials Project"}, "values": {"infrared_active_lines": 27, "strongest_line_cm-1": 765, "its_intensity_km_per_mol": 980, "total_intensity_km_per_mol": 5799, "highest_polar_longitudinal_frequency_cm-1": 863, "lines": [{"frequency_cm-1": 68, "symmetry": "Bg", "relative_intensity": null, "raman_active": true, "kinetic_energy": "Sr 51%, Ge 35%"}, {"frequency_cm-1": 85, "symmetry": "Bu (⊥ b)", "relative_intensity": 6, "raman_active": false, "kinetic_energy": "Sr 51%, O 25%, Mn 16%"}, {"frequency_cm-1": 100, "symmetry": "Ag", "relative_intensity": null, "raman_active": true, "kinetic_energy": "Ge 73%, O 24%"}, {"frequency_cm-1": 114, "symmetry": "Ag", "relative_intensity": null, "raman_active": true, "kinetic_energy": "Sr 58%, Ge 27%, O 15%"}, {"frequency_cm-1": 115, "symmetry": "Bg", "relative_intensity": null, "raman_active": true, "kinetic_energy": "O 42%, Sr 37%, Ge 21%"}, {"frequency_cm-1": 126, "symmetry": "Bg", "relative_intensity": null, "raman_active": true, "kinetic_energy": "Sr 61%, Ge 18%"}, {"frequency_cm-1": 136, "symmetry": "Bg", "relative_intensity": null, "raman_active": true, "kinetic_energy": "Mn 52%, Sr 22%"}, {"frequency_cm-1": 139, "symmetry": "Bu (⊥ b)", "relative_intensity": 0, "raman_active": false, "kinetic_energy": "Ge 34%, Mn 27%, O 21%"}, {"frequency_cm-1": 141, "symmetry": "Au (∥ b)", "relative_intensity": 1, "raman_active": false, "kinetic_energy": "O 33%, Mn 32%, Ge 28%"}, {"frequency_cm-1": 153, "symmetry": "Ag", "relative_intensity": null, "raman_active": true, "kinetic_energy": "Mn 50%, Ge 30%"}, {"frequency_cm-1": 155, "symmetry": "Au (∥ b)", "relative_intensity": 9, "raman_active": false, "kinetic_energy": "Sr 61%, Ge 24%"}, {"frequency_cm-1": 175, "symmetry": "Ag", "relative_intensity": null, "raman_active": true, "kinetic_energy": "O 70%, Ge 18%"}, {"frequency_cm-1": 176, "symmetry": "Bu (⊥ b)", "relative_intensity": 4, "raman_active": false, "kinetic_energy": "Sr 57%, Mn 30%"}, {"frequency_cm-1": 193, "symmetry": "Bg", "relative_intensity": null, "raman_active": true, "kinetic_energy": "Mn 52%, Ge 30%"}, {"frequency_cm-1": 195, "symmetry": "Bu (⊥ b)", "relative_intensity": 27, "raman_active": false, "kinetic_energy": "O 51%, Ge 25%, Mn 20%"}, {"frequency_cm-1": 213, "symmetry": "Bu (⊥ b)", "relative_intensity": 2, "raman_active": false, "kinetic_energy": "O 46%, Ge 22%, Sr 18%"}, {"frequency_cm-1": 216, "symmetry": "Ag", "relative_intensity": null, "raman_active": true, "kinetic_energy": "O 48%, Sr 20%, Ge 17%"}, {"frequency_cm-1": 219, "symmetry": "Bu (⊥ b)", "relative_intensity": 1, "raman_active": false, "kinetic_energy": "O 76%"}, {"frequency_cm-1": 226, "symmetry": "Au (∥ b)", "relative_intensity": 2, "raman_active": false, "kinetic_energy": "Mn 41%, O 37%, Ge 18%"}, {"frequency_cm-1": 234, "symmetry": "Bg", "relative_intensity": null, "raman_active": true, "kinetic_energy": "O 39%, Mn 37%, Ge 18%"}, {"frequency_cm-1": 235, "symmetry": "Au (∥ b)", "relative_intensity": 0, "raman_active": false, "kinetic_energy": "O 53%, Ge 43%"}, {"frequency_cm-1": 252, "symmetry": "Bg", "relative_intensity": null, "raman_active": true, "kinetic_energy": "O 46%, Ge 39%"}, {"frequency_cm-1": 254, "symmetry": "Ag", "relative_intensity": null, "raman_active": true, "kinetic_energy": "Ge 45%, O 31%, Mn 23%"}, {"frequency_cm-1": 261, "symmetry": "Bg", "relative_intensity": null, "raman_active": true, "kinetic_energy": "O 74%, Ge 18%"}, {"frequency_cm-1": 264, "symmetry": "Ag", "relative_intensity": null, "raman_active": true, "kinetic_energy": "O 92%"}, {"frequency_cm-1": 266, "symmetry": "Bu (⊥ b)", "relative_intensity": 34, "raman_active": false, "kinetic_energy": "O 42%, Mn 33%, Ge 22%"}, {"frequency_cm-1": 270, "symmetry": "Au (∥ b)", "relative_intensity": 4, "raman_active": false, "kinetic_energy": "O 50%, Ge 45%"}, {"frequency_cm-1": 285, "symmetry": "Bg", "relative_intensity": null, "raman_active": true, "kinetic_energy": "O 67%, Mn 21%"}, {"frequency_cm-1": 295, "symmetry": "Au (∥ b)", "relative_intensity": 17, "raman_active": false, "kinetic_energy": "O 92%"}, {"frequency_cm-1": 308, "symmetry": "Ag", "relative_intensity": null, "raman_active": true, "kinetic_energy": "O 94%"}, {"frequency_cm-1": 309, "symmetry": "Bu (⊥ b)", "relative_intensity": 86, "raman_active": false, "kinetic_energy": "O 76%, Ge 16%"}, {"frequency_cm-1": 338, "symmetry": "Bg", "relative_intensity": null, "raman_active": true, "kinetic_energy": "O 81%"}, {"frequency_cm-1": 339, "symmetry": "Bu (⊥ b)", "relative_intensity": 13, "raman_active": false, "kinetic_energy": "O 87%"}, {"frequency_cm-1": 348, "symmetry": "Au (∥ b)", "relative_intensity": 62, "raman_active": false, "kinetic_energy": "O 82%, Ge 16%"}, {"frequency_cm-1": 361, "symmetry": "Bu (⊥ b)", "relative_intensity": 3, "raman_active": false, "kinetic_energy": "O 81%, Ge 16%"}, {"frequency_cm-1": 372, "symmetry": "Ag", "relative_intensity": null, "raman_active": true, "kinetic_energy": "O 82%, Ge 17%"}, {"frequency_cm-1": 382, "symmetry": "Au (∥ b)", "relative_intensity": 0, "raman_active": false, "kinetic_energy": "O 79%, Ge 19%"}, {"frequency_cm-1": 384, "symmetry": "Ag", "relative_intensity": null, "raman_active": true, "kinetic_energy": "O 86%"}, {"frequency_cm-1": 395, "symmetry": "Bg", "relative_intensity": null, "raman_active": true, "kinetic_energy": "O 78%, Ge 18%"}, {"frequency_cm-1": 413, "symmetry": "Au (∥ b)", "relative_intensity": 7, "raman_active": false, "kinetic_energy": "O 87%"}, {"frequency_cm-1": 419, "symmetry": "Bg", "relative_intensity": null, "raman_active": true, "kinetic_energy": "O 89%"}, {"frequency_cm-1": 462, "symmetry": "Au (∥ b)", "relative_intensity": 2, "raman_active": false, "kinetic_energy": "O 80%, Ge 19%"}, {"frequency_cm-1": 483, "symmetry": "Bg", "relative_intensity": null, "raman_active": true, "kinetic_energy": "O 71%, Ge 29%"}, {"frequency_cm-1": 484, "symmetry": "Bu (⊥ b)", "relative_intensity": 27, "raman_active": false, "kinetic_energy": "O 74%, Ge 24%"}, {"frequency_cm-1": 521, "symmetry": "Ag", "relative_intensity": null, "raman_active": true, "kinetic_energy": "O 81%, Ge 18%"}, {"frequency_cm-1": 689, "symmetry": "Bu (⊥ b)", "relative_intensity": 85, "raman_active": false, "kinetic_energy": "O 92%", "motion": "stretches Ge–O"}, {"frequency_cm-1": 690, "symmetry": "Ag", "relative_intensity": null, "raman_active": true, "kinetic_energy": "O 92%", "motion": "stretches Ge–O"}, {"frequency_cm-1": 739, "symmetry": "Bg", "relative_intensity": null, "raman_active": true, "kinetic_energy": "O 87%", "motion": "stretches Ge–O"}, {"frequency_cm-1": 743, "symmetry": "Au (∥ b)", "relative_intensity": 40, "raman_active": false, "kinetic_energy": "O 89%", "motion": "stretches Ge–O"}, {"frequency_cm-1": 765, "symmetry": "Bu (⊥ b)", "relative_intensity": 100, "raman_active": false, "kinetic_energy": "O 81%, Ge 18%", "motion": "stretches Ge–O"}, {"frequency_cm-1": 792, "symmetry": "Bg", "relative_intensity": null, "raman_active": true, "kinetic_energy": "O 82%, Ge 18%", "motion": "stretches Ge–O"}, {"frequency_cm-1": 794, "symmetry": "Ag", "relative_intensity": null, "raman_active": true, "kinetic_energy": "O 81%, Ge 19%", "motion": "stretches Ge–O"}, {"frequency_cm-1": 801, "symmetry": "Au (∥ b)", "relative_intensity": 39, "raman_active": false, "kinetic_energy": "O 89%", "motion": "stretches Ge–O"}, {"frequency_cm-1": 812, "symmetry": "Bu (⊥ b)", "relative_intensity": 12, "raman_active": false, "kinetic_energy": "O 87%", "motion": "stretches Ge–O"}, {"frequency_cm-1": 821, "symmetry": "Ag", "relative_intensity": null, "raman_active": true, "kinetic_energy": "O 90%", "motion": "stretches Ge–O"}, {"frequency_cm-1": 822, "symmetry": "Bg", "relative_intensity": null, "raman_active": true, "kinetic_energy": "O 96%", "motion": "stretches Ge–O"}, {"frequency_cm-1": 825, "symmetry": "Au (∥ b)", "relative_intensity": 7, "raman_active": false, "kinetic_energy": "O 91%", "motion": "stretches Ge–O"}]}, "ground_state": {"method": "r²SCAN+U", "program": "dft", "energy_above_hull_meV_per_atom": 0, "magnetic_order": "antiferromagnetic"}, "notes_on_the_results": {"notes": ["The second strongest line, at 309 cm⁻¹, is 86% as strong as the strongest, so a small error could make them change places.", "The Born charges, as means over directions and each element's atoms, are 2.51 for Sr, 2.48 for Mn, 3.28 for Ge and −1.92 for O. A line's dipole needn't follow from the mean Born charges, since their principal values run from −3.05 to −1.36 for O."]}, "run_times": {"this_property": ["r²SCAN+U finite-difference Γ-point phonons with their ground state (40 atoms, 36 k-points, spin-polarised): 63 min on 16 vCPUs (AMD EPYC).", "r²SCAN+U single point with Berry-phase polarisation, 18 runs (40 atoms, 54 k-points, spin-polarised): 3.1 to 21 min each on 16 vCPUs, summing to 2.2 h.", "r²SCAN+U single point with Berry-phase polarisation, 13 runs (40 atoms, 54 k-points, spin-polarised): 40 to 58 s each on one H100 GPU, summing to 9.2 min.", "HSE06 single point (40 atoms, 12 k-points, spin-polarised): 62 s on 16 vCPUs (Intel Xeon 6975P-C).", "HSE06 DFPT permittivity and Born charges with their ground state (40 atoms, 12 k-points, spin-polarised): 37 min on 32 vCPUs (AMD EPYC).", "Together these used 72 vCPU-hours and 9.2 min of an H100."]}}